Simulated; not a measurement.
{"formula": "Li2Mg2NiRhIn2", "space_group": "P-4m2", "property": "orbital make-up of the electronic states", "method": {"name": "r²SCAN, with Löwdin's projections of the states", "program": "our DFT code", "known_error": "In our tests on 61 crystals, our DFT code and VASP agreed within 0.05 eV on a centre and 1 point on a share nine times in ten, but another choice of orbitals often changes a share by 10 to 60% of itself, and typically moves a centre by 0.1 eV, or by 0.3 for an early metal's d and 0.7 for a metal's p."}, "notes": ["Our DFT code projects the states on free atoms' orbitals, made orthogonal by Löwdin's method, and our own script averages over energy, so counts and shares are approximate.", "A shell's centre is the mean energy of the middle 80% of its filled states, over all its element's atoms, and its marks are the means around their 10% and 90% points. Its count includes its share of the bonds, so a formally empty shell has one too.", "Energies are from the Fermi level, and states are counted down to −12 eV, or −17 for In 5s and In 5p. A shell may have gaps between its marks, so its centre is a mean and needn't be a level. Weight in a distant band can pull a mark far out, and the centre too.", "Densities of states are of both spins, and are converged to about 5%, except beside narrow peaks and in dips. Those at the Fermi level are averaged over about 0.1 eV, so beside a steep edge they take in its tail.", "The rest of the states lies in shells that aren't named, such as most elements' outer s, or in no orbital, as between the atoms. Most metals' empty p shells aren't projected on, so their neighbours' counts and shares take in part of that weight.", "These states are calculated without spin–orbit coupling, which would split In 5p."], "values": {"filled_shells": {"Ni 3d": {"electrons_per_atom": 9.0, "centre_eV": -1.49, "lower_mark_eV": -2.4, "upper_mark_eV": -0.8}, "Rh 4d": {"electrons_per_atom": 8.7, "centre_eV": -2.12, "lower_mark_eV": -3.4, "upper_mark_eV": -1.0}, "In 5s": {"electrons_per_atom": 1.4, "centre_eV": -6.06, "lower_mark_eV": -7.6, "upper_mark_eV": -2.7}, "In 5p": {"electrons_per_atom": 3.0, "centre_eV": -2.61, "lower_mark_eV": -4.7, "upper_mark_eV": -0.5}}, "states_at_the_fermi_level_per_eV_per_atom": 0.4, "mean_states_per_eV_per_atom_in_ranges_from_the_fermi_level": {"−1.5 to 0 eV": 0.81, "−0.3 to 0 eV": 0.44, "0 to 0.3 eV": 0.38, "0 to 1.5 eV": 0.3}, "shares_at_the_fermi_level_percent": {"In 5p": 41, "Rh 4d": 19, "Ni 3d": 18, "In 5s": 4, "the rest": 18}, "states_at_the_fermi_level_per_eV_per_atom_of_its_element": {"Ni 3d": 0.59, "Rh 4d": 0.6, "In 5s": 0.058, "In 5p": 0.65}}, "structure": {"cell": {"a": 4.48, "c": 6.355}, "sites": [["Li", "1a", 0, 0, 0], ["Li", "1c", 0.5, 0.5, 0.5], ["Mg", "2g", 0, 0.5, 0.2499], ["Ni", "1b", 0.5, 0.5, 0], ["Rh", "1d", 0, 0, 0.5], ["In", "2g", 0, 0.5, 0.7564]], "relaxed_in": "r²SCAN", "starting_structure": "a calculated one from the Open Quantum Materials Database"}, "ground_state": {"method": "r²SCAN", "program": "our DFT code", "energy_above_hull_meV_per_atom": 5, "magnetic_order": "none"}, "notes_on_the_results": {"notes": ["Within 1.5 eV of the Fermi level the density of states, per eV and atom and averaged over about 0.1 eV, is highest (2.41) at −1.40 eV. It stays above half of that from −1.78 to −1.23 eV, which reaches beyond those 1.5 eV. Within 1.5 eV of the Fermi level it is lowest (0.18) at the upper end of that range."]}, "run_times": {"this_property": ["Our DFT code, r²SCAN single point with density of states (8 atoms, 384 k-points, 2,475-point k-mesh for the density of states): 25 s on 16 vCPUs (Intel Xeon)."]}}